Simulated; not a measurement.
{"molecule": "SiH4", "what": "How silane ionises, takes up an electron and breaks into ions, in the gas", "formula": "H4Si", "about": "Each species is calculated as one molecule in vacuum, in its lowest form found. Molecules are chosen to fill series, and some have never been made.", "series": ["The ions of silanes, in the gas", "The ions of MH4, in the gas", "The ions of SiH3X, in the gas", "The ions of SiX4, in the gas", "The ions of SiHₙ, in the gas", "The ions of SiH₄₋ₙMeₙ, in the gas", "The ions of SiH₄₋ₙEtₙ, in the gas", "The ions of SiH₄₋ₙ(iPr)ₙ, in the gas", "The ions of SiH₄₋ₙ(CF3)ₙ, in the gas", "The ions of SiH₄₋ₙ(vinyl)ₙ, in the gas", "The ions of SiH₄₋ₙ(SiH3)ₙ, in the gas", "The ions of SiH₄₋ₙFₙ, in the gas", "The ions of SiH₄₋ₙClₙ, in the gas", "The ions of SiH₄₋ₙBrₙ, in the gas", "The ions of SiH₄₋ₙIₙ, in the gas", "The ions of SiH₄₋ₙ(NCO)ₙ, in the gas", "The ions of SiH₄₋ₙ(NH2)ₙ, in the gas", "The ions of SiH₄₋ₙ(NHtBu)ₙ, in the gas", "The ions of SiH₄₋ₙ(NMe2)ₙ, in the gas", "The ions of SiH₄₋ₙ(NEt2)ₙ, in the gas", "The ions of SiH₄₋ₙ(OH)ₙ, in the gas", "The ions of SiH₄₋ₙ(OMe)ₙ, in the gas", "The ions of SiH₄₋ₙ(OEt)ₙ, in the gas", "The ions of SiH₄₋ₙ(SH)ₙ, in the gas", "Ions by the loss of H from silanes, in the gas", "Ions by the loss of H from MH4, in the gas", "Ions by the loss of H from SiH3X, in the gas", "Ions by the loss of X from SiH3X, in the gas", "Ions by the loss of X from SiX4, in the gas", "Ions by the loss of H from SiHₙ, in the gas", "Ions by the loss of H from SiH₄₋ₙMeₙ, in the gas", "Ions by the loss of H from SiH₄₋ₙEtₙ, in the gas", "Ions by the loss of H from SiH₄₋ₙ(SiH3)ₙ, in the gas", "Ions by the loss of H from SiH₄₋ₙFₙ, in the gas", "Ions by the loss of H from SiH₄₋ₙClₙ, in the gas", "Ions by the loss of H from SiH₄₋ₙBrₙ, in the gas", "Ions by the loss of H from SiH₄₋ₙIₙ, in the gas", "Ions by the loss of H from SiH₄₋ₙ(NH2)ₙ, in the gas", "Ions by the loss of H from SiH₄₋ₙ(NHtBu)ₙ, in the gas", "Ions by the loss of H from SiH₄₋ₙ(NMe2)ₙ, in the gas", "Ions by the loss of H from SiH₄₋ₙ(NEt2)ₙ, in the gas", "Ions by the loss of H from SiH₄₋ₙ(OH)ₙ, in the gas", "Ions by the loss of H from SiH₄₋ₙ(OMe)ₙ, in the gas", "Ions by the loss of H from SiH₄₋ₙ(OEt)ₙ, in the gas"], "method": {"program": "PySCF 2.15.1, with density fitting. Our own code converges most of its orbitals, by direct minimisation, moves the atoms, and does some of its sums in a faster order.", "structures": "Relaxed in ωB97X-D3(BJ) and def2-TZVP (def2-SVP on C and H past 12 atoms), with core potentials beyond Kr, and with diffuse s and p functions for an anion. Differences of its forces gave the harmonic vibrations. Hirshfeld's charges and spins rest on spherical, spin-restricted Hartree–Fock atoms in their ground configurations, with fractional fillings.", "search": "A neutral's shapes, conformers and spins were searched with the learned potential OrbMol-v2, and then with DFT. Each ion was relaxed in its likely spins, first in def2-SVP, from the neutral's structure, from forms that the potential proposed and, with up to 8 atoms, from stretched and bent ones. It's the lowest form that any start reached, even if its bonds changed. Other isomers weren't searched for, and may lie lower.", "energies": "Differences of single points on those structures, with all electrons and scalar relativity (X2C), in x2c-TZVPPall with diffuse s, p and d functions (on H, x2c-TZVPall with a diffuse s). Each electronic state is the lowest found in ωB97X-D3(BJ), and the other methods start from it. Open shells are unrestricted, and so is a singlet where that was found to lower it. The main method is ωB97M-V, whose VV10 term is added after convergence, and B2GP-PLYP is a double hybrid. Each species has the spin that is lowest in ωB97M-V, unless all three other functionals put another lower. PBE0, and r²SCAN more so, tend to spread a hole or an extra electron too widely, which makes such ions too stable. An anion counts only if it holds its electron, in ωB97M-V and at its own structure, since the energy of one that doesn't depends on the basis.", "CCSD(T)": "On BHandHLYP's determinant of the same state, in x2c-QZVPPall with diffuse s to f functions (on H, x2c-TZVPPall with diffuse s and p). The empty orbitals are cut to the natural ones with fillings over about 10⁻⁴, and MP2 adds the rest. The valence is correlated, with the outer core of groups 1 to 12 and the filled d shell of groups 13 and 14. It isn't extrapolated to a complete basis.", "shared_terms": "Every method's value includes the same spin–orbit shift, from two-component X2C with Boettger's screening, in a split-valence basis, with 30% exact and 70% non-collinear Slater exchange, whose spin part is scaled where a transition metal's spin would otherwise change. In tests that scaling itself lowered a state by up to 0.14 eV (2% of an ionisation energy), and which states had it isn't recorded. The shift can also miss much of a degenerate level's lowering, which matters most in small radicals of heavy metals. Adiabatic values and thresholds are for 0 K, with the same unscaled zero-point energies. Vertical ones have none. An affinity is positive where the anion lies below the neutral.", "neutrals_whose_search_was_refined_in_PBE0-D3(BJ)_in_dft": ["SiH4", "SiH3"]}, "checks_against_measurements": ["On 58 measured vertical ionisation energies of main-group molecules (all closed-shell, and mostly halides, hydrides and organics), ωB97M-V is off by a mean of 0.14 eV (1.3%), which passes the limit of 3% that was set beforehand, as do its trends. Its mean signed error is -0.7%, and its largest is 0.64 eV. Its differences between related molecules are 8% off, and 123 of the 123 that are clearly not zero have the right sign. The other methods' mean errors are PBE0-D3(BJ) 2.6% on 58, r²SCAN-D4 3.9% on 58, B2GP-PLYP-D3(BJ) 1.5% on 58, CCSD(T) 0.8% on 57.", "On 34 measured adiabatic ionisation energies of main-group molecules (mostly small hydrides, halides and alkyls, and none of Ga, In, Sn or Zn), ωB97M-V is off by a mean of 0.16 eV (1.6%), which passes the limit of 3% that was set beforehand, as do its trends. It had no case like this one, so this counts as unchecked.", "On 16 measured thresholds of dissociative ionisation (of halomethanes, three hydrides and three carbonyls), ωB97M-V is off by a mean of 0.25 eV (2.1%), which passes the limit of 3% that was set beforehand, as do its trends. It had no case like this one, so this counts as unchecked.", "Vertical affinities and the other thresholds have no check of their own."], "check_of_the_search": "120 of these molecules, of up to 25 atoms, were drawn at random and calculated again from other starts, with twice the search. Of 63 main-group ones, 59 kept their ionisation energies and adiabatic affinity within 0.05 eV (about 0.5% of an ionisation energy), and in 1 a value changed by over 0.2 eV or only one search found the ion. Of 57 with a transition metal, 54 kept their ionisation energies and adiabatic affinity within 0.05 eV (about 0.5% of an ionisation energy), and in none a value changed by over 0.2 eV or only one search found the ion.", "check_in_a_second_code": "Psi4 1.11 repeated ωB97M-V's single points for 56 small molecules drawn at random, from its own first guess and with no search for the electronic state. Of 99 adiabatic ionisation energies and affinities, 88 agree within 0.02 eV (about 0.2% of an ionisation energy, or 1% of an affinity), and 9 differ by over 0.1 eV. In 8 of those Psi4's total energies are the higher, as they would be if it stopped in a higher state. The median difference is 0.3 meV. ", "ionisation": {"vertical_ionisation_energy": {"eV": {"ωB97M-V": 12.59, "PBE0-D3(BJ)": 12.42, "r²SCAN-D4": 12.29, "B2GP-PLYP-D3(BJ)": 12.68, "CCSD(T)": 12.81}, "agreement": "They agree on its sign, and span 0.52 eV (4% of ωB97M-V's).", "of_which_eV": {"spin–orbit": -0.01}}, "adiabatic_ionisation_energy": {"the_ion_is": "rearranged", "eV": {"ωB97M-V": 10.89, "PBE0-D3(BJ)": 10.78, "r²SCAN-D4": 10.77, "B2GP-PLYP-D3(BJ)": 10.85, "CCSD(T)": 10.97}, "agreement": "They agree on its sign, and span 0.20 eV (2% of ωB97M-V's).", "of_which_eV": {"zero-point": -0.07, "spin–orbit": 0.0}}, "the_ion's_relaxation_from_the_neutral's_structure_in_ωB97M-V_eV": -1.64, "the_orbital_that_is_emptied_in_ωB97M-V": {"percent_on": {"H 1s": 59, "Si 3p": 37, "beyond the free atoms' filled and partly filled shells": 4}, "rms_radius_Å": 1.6, "without_that_electron_it_is_a": "doublet"}, "notes": ["SiH4⁺ has 1 new H–H contact at a bonding distance (0.79 Å).", "A spectrum is unlikely to show the adiabatic value, since that form is so unlike the neutral, and a barrier may lie between them.", "In the search's def2-SVP, the lowest form with the neutral's bonds is a doublet 0.6 eV higher, which may not be a minimum."]}, "attachment": {"notes": ["At the neutral's structure, SiH4⁻ isn't bound in these calculations, so no vertical affinity is given.", "No form of SiH4⁻ was found that holds its electron and lies less than 1 eV above SiH4, in ωB97X-D3(BJ) and without zero-point energy."]}, "breaking": {"a_threshold_is": "The least energy that an electron has to bring, for two parts at rest in their lowest forms. An ion can appear later than that, since no barrier or rate of breaking is calculated, and attachment happens only at the molecule's resonances, which aren't calculated either. A negative threshold means that the step gives out energy. To break a bond into neutrals or an ion pair, an electron usually has to excite the molecule first, which can take several eV more than the energy given. Only the breaks that are listed were calculated, and another, such as one within a ligand or the loss of H2 or HX, may need less.", "breaks": [{"parts": [{"species": "SiH3", "name": "silyl radical", "spins": {"SiH3": "doublet", "SiH3⁺": "singlet", "SiH3⁻": "singlet"}, "in_ωB97M-V_eV": {"adiabatic ionisation energy": 7.97, "adiabatic electron affinity": 1.45}}, {"species": "H", "name": "hydrogen atom", "spins": {"H": "doublet", "H⁺": "singlet", "H⁻": "singlet"}, "in_ωB97M-V_eV": {"adiabatic ionisation energy": 13.45, "adiabatic electron affinity": 0.76}}], "thresholds": [{"bond dissociation energy at 0 K": "SiH4 → SiH3 + H", "eV": {"ωB97M-V": 3.92, "PBE0-D3(BJ)": 3.7, "r²SCAN-D4": 3.71, "B2GP-PLYP-D3(BJ)": 3.82, "CCSD(T)": 3.89}, "agreement": "They agree on its sign, and span 0.22 eV (6% of ωB97M-V's).", "of_which_eV": {"zero-point": -0.27, "spin–orbit": 0.0}}, {"dissociative ionisation": "e⁻ + SiH4 → SiH3⁺ + H + 2 e⁻", "eV": {"ωB97M-V": 11.89, "PBE0-D3(BJ)": 11.93, "r²SCAN-D4": 12.05, "B2GP-PLYP-D3(BJ)": 11.83, "CCSD(T)": 11.99}, "agreement": "They agree on its sign, and span 0.22 eV (2% of ωB97M-V's).", "of_which_eV": {"zero-point": -0.25, "spin–orbit": 0.0}, "dissociation_energy_of_SiH4⁺_into_these_in_ωB97M-V_eV": 1.01}, {"dissociative ionisation": "e⁻ + SiH4 → SiH3 + H⁺ + 2 e⁻", "eV": {"ωB97M-V": 17.37, "PBE0-D3(BJ)": 17.34, "r²SCAN-D4": 17.31, "B2GP-PLYP-D3(BJ)": 17.39, "CCSD(T)": 17.5}, "agreement": "They agree on its sign, and span 0.19 eV (1% of ωB97M-V's).", "of_which_eV": {"zero-point": -0.27, "spin–orbit": 0.0}, "dissociation_energy_of_SiH4⁺_into_these_in_ωB97M-V_eV": 6.49}, {"dissociative attachment": "e⁻ + SiH4 → SiH3⁻ + H", "eV": {"ωB97M-V": 2.47, "PBE0-D3(BJ)": 2.39, "r²SCAN-D4": 2.44, "B2GP-PLYP-D3(BJ)": 2.57, "CCSD(T)": 2.52}, "agreement": "They agree on its sign, and span 0.18 eV (7% of ωB97M-V's).", "of_which_eV": {"zero-point": -0.32, "spin–orbit": 0.0}}, {"dissociative attachment": "e⁻ + SiH4 → SiH3 + H⁻", "eV": {"ωB97M-V": 3.16, "PBE0-D3(BJ)": 3.12, "r²SCAN-D4": 3.03, "B2GP-PLYP-D3(BJ)": 3.31, "CCSD(T)": 3.17}, "agreement": "They agree on its sign, and span 0.28 eV (9% of ωB97M-V's).", "of_which_eV": {"zero-point": -0.27, "spin–orbit": 0.0}}, {"ion pair": "e⁻ + SiH4 → SiH3⁺ + H⁻ + e⁻", "eV": {"ωB97M-V": 11.13, "PBE0-D3(BJ)": 11.34, "r²SCAN-D4": 11.37, "B2GP-PLYP-D3(BJ)": 11.33, "CCSD(T)": 11.27}, "agreement": "They agree on its sign, and span 0.24 eV (2% of ωB97M-V's).", "of_which_eV": {"zero-point": -0.25, "spin–orbit": 0.0}}]}], "notes": ["In ωB97M-V the lowest dissociative ionisation here is e⁻ + SiH4 → SiH3⁺ + H + 2 e⁻, at 11.89 eV. It's the lowest in the other methods too.", "In ωB97M-V the lowest dissociative attachment here is e⁻ + SiH4 → SiH3⁻ + H, at 2.47 eV. It's the lowest in the other methods too."]}, "structures": [{"species": "SiH4", "spin": "singlet", "in_ωB97X-D3(BJ)": {"parts": [{"part": "Si", "count": 1, "Hirshfeld_charge_e": 0.28}, {"part": "H", "count": 4, "distances_Å": {"Si–H": 1.482}, "Hirshfeld_charge_e": -0.07}], "angles_degrees": {"H–Si–H": [109]}, "zero_point_energy_eV": 0.857, "harmonic_wavenumbers_cm⁻¹": "932 932 932 984 984 2261 2265 2265 2265", "atoms_Å": "Si 0.000 0.000 0.000; H -0.189 -1.050 -1.029; H -1.315 0.582 0.359; H 0.622 -0.596 1.206; H 0.882 1.064 -0.536"}}, {"species": "SiH4⁺", "spin": "doublet", "⟨S²⟩_in_ωB97M-V": 0.75, "starts_relaxed": {"by the learned potential": 20, "by DFT": 8}, "in_ωB97X-D3(BJ)": {"parts": [{"part": "Si", "count": 1, "Hirshfeld_charge_e": 0.67, "Hirshfeld_spin": 0.8}, {"part": "H", "count": 2, "distances_Å": {"Si–H": 1.476}, "Hirshfeld_charge_e": 0.03, "Hirshfeld_spin": 0.06}, {"part": "H", "count": 1, "distances_Å": {"Si–H": 1.856}, "Hirshfeld_charge_e": 0.13, "Hirshfeld_spin": 0.03}, {"part": "H", "count": 1, "distances_Å": {"Si–H": 1.91}, "Hirshfeld_charge_e": 0.14, "Hirshfeld_spin": 0.04}], "angles_degrees": {"H–Si–H": [24, 89, 101, 121]}, "zero_point_energy_eV": 0.789, "harmonic_wavenumbers_cm⁻¹": "277 626 681 768 881 1120 2261 2326 3786", "atoms_Å": "Si 0.000 0.000 0.000; H 0.376 -0.490 -1.341; H -0.835 1.206 0.164; H 1.636 0.627 0.611; H 1.553 1.113 -0.004"}}], "run_times": ["ωB97X-D3(BJ) relaxations of a neutral species, with its vibrations, and its single points in four functionals and with spin–orbit coupling, and its ions at that structure, its Hartree–Fock orbitals and its dipole in small fields, in PySCF, 3 runs (1 to 5 atoms): 6 to 38 s each on 4 vCPUs (AMD EPYC, Intel Xeon).", "CCSD(T) in a quadruple-zeta basis, in PySCF, 8 runs (1 to 5 atoms): 4 to 25 s each on 4 vCPUs (AMD EPYC).", "search over the ions' shapes, conformers and spins, with the learned potential OrbMol-v2, 2 runs (4 to 5 atoms): 14 to 23 s each on 4 vCPUs (AMD EPYC).", "ωB97X-D3(BJ) relaxations of a cation, with its vibrations, and its single points in four functionals and with spin–orbit coupling, in PySCF, 3 runs (1 to 5 atoms): 4 to 103 s each on 4 vCPUs (AMD EPYC).", "ωB97X-D3(BJ) relaxations of an anion, in PySCF (5 atoms): 61 s on 4 vCPUs (AMD EPYC).", "ωB97X-D3(BJ) relaxations of an anion, with its vibrations, and its single points in four functionals and with spin–orbit coupling, in PySCF, 2 runs (1 to 4 atoms): 4 to 55 s each on 4 vCPUs (AMD EPYC)."]}